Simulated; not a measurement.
{"formula": "SrBi2HfO6", "space_group": "R3", "property": "band gap under pressure", "method": {"name": "r²SCAN, from cells of slightly less and more volume with the shape and atoms relaxed, at 0 K", "program": "dft", "known_error": "In our tests of r²SCAN on nine mostly stiff crystals without moments, the gap's dE/d ln V was on average 1.0 eV from the measured one and its dE/dP 7 meV per GPa, though a soft crystal's error per GPa can be many times that."}, "notes": ["The slopes leave out spin–orbit coupling, which can change them.", "The remaining notes are on the crystal's structure and ground state.", "With spin–orbit coupling a gap in r²SCAN is usually too narrow, so it needn't be nearer the real one than the gap without."], "caution": "Some of these results are doubtful; see the notes after them.", "values": {"gap_slope_with_pressure_meV_per_GPa": -6.2, "gap_slope_with_log_volume_eV": 0.37, "least_direct_gap_slope_with_log_volume_eV": 1.08, "hydrostatic_bulk_modulus_GPa": 59.6}, "structure": {"cell": {"a": 6.015, "c": 15.066}, "sites": [["Bi", "3a", 0, 0, 0], ["Bi", "3a", 0, 0, 0.4995], ["Sr", "3a", 0, 0, 0.7211], ["Hf", "3a", 0, 0, 0.2084], ["O", "9b", 0.0742, 0.4116, 0.7722], ["O", "9b", 0.0733, 0.7348, 0.2654]], "relaxed_in": "r²SCAN", "starting_structure": "a guess, made by putting other elements into a known structure and scaling its cell"}, "ground_state": {"method": "r²SCAN", "program": "dft", "energy_above_hull_meV_per_atom": 103, "band_gap_eV": 3.49, "band_gap_with_spin_orbit_eV": 2.83, "magnetic_order": "none"}, "notes_on_the_results": {"notes": ["With 2% less and more volume (steps of 0.02 in ln V), and the shape and atoms relaxed, the pressure changes by +1.39 and −1.00 GPa, which is a bulk modulus of 59.6 GPa. Each 1% of volume changes a by 0.20% and c by 0.60%.", "The r²SCAN gap changes by −7 meV when squeezed and by +8 meV when stretched, so dE/d ln V is 0.37 eV and dE/dP is −6.2 meV per GPa.", "The least direct gap changes by −19 meV when squeezed and by +24 meV when stretched, so its dE/d ln V is 1.08 eV and its dE/dP is −18.1 meV per GPa.", "In this method a strain lowers the structure's energy, so it is mechanically unstable, and these results are for it with its symmetry kept.", "A slope of under 1 eV in the volume is within the method's error, so even its sign is unsure.", "The remaining notes are on the crystal's structure and ground state.", "The crystal's relaxation moved far from the starting structure.", "Without spin–orbit coupling, a wide gap in r²SCAN of an oxide of Bi is typically within about 10% of the measured edge of absorption."]}, "run_times": {"this_property": ["r²SCAN relaxation in a fixed cell, 5 runs (10 atoms, 6×6×6 k-mesh): from 9 s (4 steps) to 19 s (6 steps) on 16 vCPUs (AMD EPYC), summing to 75 s.", "r²SCAN single point with band energies, 3 runs (10 atoms, 4×4×4 k-mesh, bands at 46 k-points): 12 to 13 s each on 4 vCPUs (AMD EPYC), summing to 38 s.", "Together these used 23 vCPU-minutes."]}}